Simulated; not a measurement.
{"material": "amorphous Zn₇₆Ga₉Sn₈Al₇ oxide", "family": "amorphous oxide semiconductors", "design": {"base": "Zn", "second": "Ga", "second_percent": 9, "third": "Sn", "third_percent": 8, "fourth": "Al", "fourth_percent": 7}, "nominal_atomic_percent": {"Al": 3.24, "Ga": 4.17, "O": 53.7, "Sn": 3.7, "Zn": 35.19}, "method": "One cell of this glass, which learned potentials quenched from the melt and DFT then relaxed. One cell's values scatter about the glass's. Springs kept the hot anions from pairing. So fast a quench leaves more disorder than a real glass has, and the composition may really crystallise or unmix. VASP then calculated the cells in r²SCAN+rVV10 at one k-point, without spin. A cell counts as relaxed if no force is over 0.15 eV/Å. A learned potential proposes how the ions follow a strain or a field, and directions in which it slides are pinned. That can leave one cell's modulus a fifth too high. The moduli are Voigt's averages, an upper bound. Neighbours are counted within 1.32 times the cation's usual distance to its three nearest anions, and their means are over the cations. The mean bond length averages each kind of bond's median. The formation energy is from the elements' crystals and molecules, whose runs had their own cutoff and k-meshes, with no correction. The electrons' responses are plain r²SCAN's. The spectrum is of independent electrons on a finer mesh, with the empty bands raised by HSE06's shift. Tauc's line is fitted where α is 30,000 to 200,000 per cm, and no gap is given where it ends well below the cells' lowest transitions. The index is at 633 nm, from ε∞ in a finite field, with that spectrum's dispersion.", "check_against_measurements": {"summary": "Against measurements on dense films and bulk glasses of oxides and oxynitrides, this method's mean error, and its root-mean-square error in a change, were: density 1% low and 5% (45 cases); Young's modulus 18% low and 21% (29 cases); index 1% high and 3% (34 cases); dielectric constant κ 3% low and 37% (76 cases); Tauc gap 13% low and 23% (31 cases, and 1 with no value). Over amorphous materials of all sorts, they were 1% high and 2% for 50 bond lengths, and 1% high and 13% for 53 coordination numbers. No formation energy or thermal conductivity was compared.", "properties": {"density": {"bar": "met", "least_change_taken_as_resolved": "12%"}, "Young's modulus": {"bar": "missed, with an error in a change of 21% (23% among films), against a bar of 11% and 64% for predicting no change", "least_change_taken_as_resolved": "26%"}, "refractive index": {"bar": "missed, with an error in a change of 4.1% among films, against a bar of 3.5% and 19% for predicting no change", "least_change_taken_as_resolved": "7%"}, "dielectric constant κ": {"bar": "missed, with an error in a change of 37% (45% among films), against a bar of 15% and 90% for predicting no change", "least_change_taken_as_resolved": "57%"}, "mean bond length": {"bar": "missed, with an error in a change of 2.7% among films, against a bar of 2% and 22% for predicting no change", "least_change_taken_as_resolved": "4%"}, "mean coordination number": {"bar": "missed, with an error in a change of 13% (15% among films), against a bar of 10% and 69% for predicting no change", "least_change_taken_as_resolved": "17%"}}}, "atoms_in_the_cell": {"Al": 2, "Ga": 4, "O": 52, "Sn": 4, "Zn": 35}, "density_g_per_cm3": 5.539, "youngs_modulus_gpa": 99.836, "mean_coordination": 4.333, "mean_bond_length_angstrom": 1.966, "formation_energy_ev_per_atom": -1.698, "bulk_modulus_gpa": 106.425, "shear_modulus_gpa": 37.151, "failures": [], "structure_from_the_learned_potential": {"cubic_cell_side_angstrom": 10.564, "positions_angstrom": {"Al": [[8.314, 0.006, 8.998], [3.464, 0.881, 6.959]], "Ga": [[6.365, 2.613, 10.332], [5.32, 6.152, 3.461], [5.593, 10.083, 9.571], [10.347, 5.942, 8.604]], "O": [[6.672, 4.229, 6.178], [10.177, 0.982, 2.002], [4.016, 0.215, 2.252], [1.687, 8.487, 0.202], [0.226, 9.324, 6.317], [5.209, 3.063, 1.288], [6.696, 5.046, 3.023], [9.541, 7.541, 8.854], [8.896, 4.733, 8.253], [5.927, 7.032, 5.033], [10.016, 10.375, 9.478], [6.478, 6.68, 8.029], [3.871, 4.904, 6.862], [8.057, 9.764, 7.44], [10.385, 1.282, 4.742], [5.156, 9.361, 7.921], [8.614, 7.001, 5.947], [1.538, 3.536, 4.593], [2.394, 0.236, 8.221], [7.313, 9.642, 10.106], [7.679, 1.665, 9.022], [3.87, 5.175, 4.079], [2.881, 3.311, 10.007], [3.165, 0.017, 5.455], [9.642, 8.365, 1.488], [4.692, 2.504, 4.35], [0.717, 6.007, 7.032], [2.612, 2.467, 6.795], [0.566, 6.613, 4.126], [4.488, 8.851, 10.465], [9.977, 4.213, 2.166], [4.178, 7.565, 2.962], [3.47, 6.38, 9.0], [2.843, 7.68, 5.611], [5.113, 1.176, 10.156], [5.102, 1.366, 7.18], [8.627, 9.551, 4.235], [2.232, 0.552, 0.345], [2.104, 2.765, 2.012], [1.847, 5.906, 1.762], [0.033, 1.977, 7.766], [7.765, 1.42, 6.138], [7.592, 6.366, 0.355], [1.24, 9.156, 3.209], [0.841, 5.493, 9.974], [9.489, 3.921, 5.181], [5.812, 9.899, 4.774], [7.477, 1.863, 3.069], [7.928, 3.383, 0.442], [0.176, 2.793, 10.28], [6.75, 8.831, 2.408], [5.92, 3.873, 9.003]], "Sn": [[3.639, 1.901, 0.916], [8.409, 5.074, 6.302], [1.091, 4.164, 0.9], [3.41, 3.659, 5.305]], "Zn": [[5.555, 5.805, 6.514], [0.167, 4.769, 3.908], [4.928, 8.943, 1.82], [2.301, 9.772, 1.801], [0.487, 7.343, 2.303], [0.915, 1.92, 3.302], [0.017, 7.425, 5.848], [6.337, 10.519, 6.578], [9.179, 10.508, 5.852], [7.744, 8.179, 0.883], [7.39, 8.136, 4.464], [2.374, 6.695, 10.563], [4.043, 4.417, 8.869], [8.896, 2.396, 1.756], [8.041, 5.032, 1.603], [4.411, 0.637, 4.119], [0.338, 0.928, 0.237], [5.974, 3.218, 3.078], [4.905, 7.628, 8.754], [9.237, 2.869, 9.02], [6.559, 2.584, 7.29], [1.737, 9.381, 5.091], [8.552, 2.255, 4.647], [4.487, 8.504, 5.08], [10.356, 8.535, 10.244], [0.501, 10.546, 7.778], [7.11, 10.539, 3.304], [7.983, 7.885, 7.751], [7.107, 5.387, 9.399], [2.812, 9.642, 9.662], [1.71, 2.41, 8.728], [2.596, 6.443, 7.121], [2.559, 6.611, 3.807], [9.939, 9.813, 2.866], [0.543, 2.592, 6.037]]}}, "structure_relaxed_by_dft": {"cubic_cell_side_angstrom": 10.56, "positions_angstrom": {"Al": [[8.319, 0.003, 9.002], [3.46, 0.887, 6.954]], "Ga": [[6.366, 2.613, 10.328], [5.316, 6.161, 3.471], [5.598, 10.086, 9.563], [10.338, 5.923, 8.591]], "O": [[6.646, 4.234, 6.159], [10.167, 0.968, 1.992], [4.02, 0.215, 2.247], [1.687, 8.485, 0.19], [0.23, 9.319, 6.312], [5.211, 3.075, 1.29], [6.718, 5.058, 3.05], [9.527, 7.527, 8.843], [8.88, 4.717, 8.234], [5.906, 7.05, 5.049], [10.02, 10.363, 9.471], [6.48, 6.669, 8.037], [3.861, 4.899, 6.863], [8.064, 9.765, 7.443], [10.375, 1.275, 4.738], [5.178, 9.345, 7.908], [8.598, 6.99, 5.926], [1.53, 3.527, 4.59], [2.399, 0.219, 8.204], [7.32, 9.655, 10.129], [7.673, 1.655, 9.033], [3.855, 5.176, 4.069], [2.881, 3.32, 10.014], [3.172, 0.025, 5.443], [9.638, 8.35, 1.49], [4.694, 2.514, 4.35], [0.715, 5.992, 7.014], [2.605, 2.468, 6.797], [0.561, 6.619, 4.12], [4.493, 8.841, 10.462], [9.972, 4.205, 2.164], [4.161, 7.578, 2.973], [3.471, 6.384, 8.995], [2.841, 7.695, 5.63], [5.103, 1.177, 10.158], [5.095, 1.368, 7.192], [8.627, 9.541, 4.246], [2.243, 0.55, 0.335], [2.105, 2.755, 2.017], [1.853, 5.902, 1.764], [0.037, 1.976, 7.763], [7.768, 1.441, 6.146], [7.572, 6.351, 0.371], [1.247, 9.152, 3.2], [0.835, 5.492, 9.974], [9.478, 3.912, 5.169], [5.82, 9.913, 4.776], [7.469, 1.855, 3.05], [7.936, 3.394, 0.432], [0.181, 2.791, 10.279], [6.753, 8.807, 2.423], [5.917, 3.87, 8.99]], "Sn": [[3.642, 1.9, 0.922], [8.389, 5.062, 6.284], [1.099, 4.159, 0.902], [3.403, 3.662, 5.303]], "Zn": [[5.535, 5.82, 6.522], [0.167, 4.772, 3.91], [4.931, 8.94, 1.824], [2.304, 9.761, 1.787], [0.483, 7.326, 2.29], [0.907, 1.911, 3.293], [0.006, 7.43, 5.844], [6.347, 10.531, 6.575], [9.177, 10.508, 5.858], [7.74, 8.166, 0.881], [7.386, 8.123, 4.45], [2.379, 6.69, 0.001], [4.04, 4.416, 8.859], [8.889, 2.375, 1.733], [8.065, 5.026, 1.622], [4.424, 0.648, 4.107], [0.351, 0.923, 0.229], [5.977, 3.231, 3.082], [4.92, 7.622, 8.773], [9.232, 2.867, 9.023], [6.545, 2.602, 7.296], [1.736, 9.389, 5.082], [8.541, 2.249, 4.63], [4.486, 8.53, 5.102], [10.351, 8.52, 10.237], [0.505, 10.54, 7.771], [7.116, 10.53, 3.307], [7.971, 7.885, 7.732], [7.113, 5.377, 9.402], [2.824, 9.633, 9.648], [1.712, 2.426, 8.723], [2.593, 6.452, 7.126], [2.552, 6.628, 3.815], [9.933, 9.801, 2.868], [0.534, 2.593, 6.033]]}}, "run_times": ["melt and quench on the learned potential PET-MAD-S 1.6 (with VASP's single points, to correct its pressure), 6 runs (97 to 104 atoms): 2,171 to 5,384 s each on 16 vCPUs (AMD EPYC).", "r²SCAN+rVV10 relaxation in VASP, 6 runs (97 to 104 atoms): 546 to 6,835 s each on 16 vCPUs (AMD EPYC, Intel Xeon).", "r²SCAN response to a field in VASP, 4 runs (97 to 104 atoms): 1,107 to 3,258 s each on 16 vCPUs (AMD EPYC).", "r²SCAN response to a field in VASP (again, by damped steps, as the Born charges had missed their sum rule) (99 atoms): 5,249 s on 16 vCPUs (AMD EPYC).", "r²SCAN+rVV10 force constants in VASP, 4 runs (97 to 104 atoms): 1,219 to 1,787 s each on 16 vCPUs (AMD EPYC).", "r²SCAN+rVV10 elastic constants in VASP, 5 runs (97 to 104 atoms): 1,563 to 2,785 s each on 16 vCPUs (AMD EPYC, Intel Xeon).", "HSE06 levels in VASP, 4 runs (97 to 104 atoms): 191 to 230 s each on 16 vCPUs (AMD EPYC).", "r²SCAN optical spectrum in VASP, 4 runs (97 to 104 atoms): 1,086 to 2,254 s each on 16 vCPUs (AMD EPYC)."]}